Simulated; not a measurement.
{"formula": "KPtUS3", "space_group": "Cmcm", "property": "magnetic ground state among collinear orders", "method": {"name": "r²SCAN", "program": "dft", "known_error": "On compounds of Ce, Yb and the actinides in our tests, it told rightly whether a magnet has a net moment or is an antiferromagnet in 29 of 41, and gave moments to 30 of 43 that have no magnetic order. Its competing phases and elements may have used any of our builds. Put on one zero, their energies agreed within 0.13 meV per atom in nine of ten, but about one magnetic run in fifty ended in another state."}, "notes": ["The moments are spins alone, and a site's is that within a sphere whose radius is about 0.4 of its atom's shortest bond.", "A label such as S1 counts that element's sites, in the structure's order.", "The values with spin–orbit coupling rest on a further run, with no atom moved and the spins started along c. All the others leave it out. A small change in an actinide's spin doesn't show that the coupling matters little.", "A partly filled 5f shell has several states in r²SCAN, and a calculation can end in one that is up to 0.1 eV per atom above the lowest, with another gap and another ranking of the magnetic orders.", "The moments on uranium are the spins alone, without the orbital moment, which opposes the spin and is usually as large or larger. The real moments on uranium, and their order, may be quite different, or they may vanish.", "r²SCAN puts the filled 5f levels of uranium too high and the empty ones too low, which can close a gap.", "r²SCAN can give a metal moments that are too large, or that the real one lacks, and can choose the wrong order."], "caution": "Some of these results are doubtful; see the notes after them.", "values": {"magnetic_order": "antiferromagnetic", "kind_of_order_is_decided_in_this_method": false, "net_moment_μB_per_formula_unit": 0.0, "site_moments_μB": {"Pt": [0.16, -0.16], "U": [1.62, -1.62], "S1": [0.08, -0.08], "S2": [0.08, -0.08]}, "with_spin_orbit": {"sizes_of_spin_moments_μB": {"Pt": 0.1, "U": 1.48}}, "without_it_on_the_same_k_points": {"sizes_of_spin_moments_μB": {"Pt": 0.19, "U": 1.6}}, "list_of_orders": [{"order": "the ground state's order (spins opposed in none of the U–U pairs at 3.91 Å, none at 5.11 Å and all at 7.36 Å)", "energy_meV_per_magnetic_atom": -0.6}, {"order": "parallel spins", "energy_meV_per_magnetic_atom": 0}, {"order": "spins opposed in none of the U–U pairs at 3.91 Å, half at 5.11 Å and none at 7.36 Å", "energy_meV_per_magnetic_atom": 14.8}, {"order": "spins opposed in none of the U–U pairs at 3.91 Å, half at 5.11 Å and all at 7.36 Å", "energy_meV_per_magnetic_atom": 15.2}, {"order": "spins opposed in all of the U–U pairs at 3.91 Å, all at 5.11 Å and half at 7.36 Å", "energy_meV_per_magnetic_atom": 29}]}, "structure": {"cell": {"a": 3.908, "b": 14.187, "c": 10.222}, "sites": [["K", "4c", 0, 0.2539, 0.25], ["Pt", "4c", 0, 0.533, 0.25], ["U", "4a", 0, 0, 0], ["S", "4c", 0, 0.9361, 0.25], ["S", "8f", 0, 0.3725, 0.553]], "relaxed_in": "r²SCAN", "starting_structure": "a calculated one from the Open Quantum Materials Database"}, "ground_state": {"method": "r²SCAN", "program": "dft", "energy_above_hull_meV_per_atom": 51}, "notes_on_the_results": {"notes": ["By their coarse meshes of k-points, the list's energies can be several meV off.", "The magnetic order is undecided, since the lowest states are too close to rank with confidence. One of them has a net moment of 1.4 μB per formula unit, and the values are for another. Spins are parallel out to 6.43 Å, and opposed in all of the U–U pairs at 7.36 Å and in none at 7.82 Å. The spins form alternating (010) layers, 7.1 Å apart. The pairs that S bridges at over 140° are U–S–U at 5.11 Å (141°), all parallel.", "This is the lowest state found from ten collinear starts. The list's distances and energies, per U, are from rougher runs with fewer k-points, on the structure relaxed from parallel spins. With the full k-points, and relaxed only where that promised a gain, this state lies 0.4 meV per U below parallel spins. Relaxing this order promised next to no gain, so its structure is the one to which the parallel start relaxed. The list leaves out further states, from +35 up."]}}